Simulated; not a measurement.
{"material": "amorphous Ta₂O₅ on 4H-SiC", "family": "amorphous insulators on GaN and silicon carbide", "design": {"channel": "4H-SiC", "host": "Ta", "guest": "Ta", "share": 0.1, "nitrogen": 0}, "what": "band alignment of amorphous Ta₂O₅ on 4H-SiC(0001)", "method": "The line-up is the mean of 10 stacks in r²SCAN, and the insulator's edges are the median of 6 vibrating cells in dielectric-dependent PBE0. All were quenched with the learned potential PET-MAD. The channel's edges are HSE06's, with spin–orbit coupling. The code is our DFT code, but for the channel's lattice and spin–orbit shift and the permittivity, which are VASP's. The interfaces are abrupt, with no interlayer. A stack has a gap if r²SCAN gives it over 0.3 eV at its one k-point. The others are averaged in, and the barriers are unsound if they are the majority. The optical permittivity is from r²SCAN in VASP.", "check_against_measurements": {"summary": "Barriers for holes were compared with 18 photoemission values from three groups, mostly of simple oxides on GaN. A change of insulator within one group's values was 0.63 eV off, against 1.03 eV for predicting no change, but among the metal oxides alone it was hardly better than predicting no change. Barriers for electrons failed the same check (1.6 eV off, no better than no change), and oxynitrides, the interface's own dipole and the other properties are unchecked.", "properties": {"barrier for holes": {"bar": "missed, with an error in a change of 0.63 eV, where 0.5 was allowed and predicting no change gives 1.03", "least_change_taken_as_resolved": "0.65 eV"}}, "failed": {"barrier for electrons": "an error in a change of 1.63 eV, against a bar of 0.50 and 1.60 for predicting no change"}}, "caveats": ["The hybrid's gaps of these glasses can miss those of real films by about 2 eV either way. Silica's is 9.9 eV against a measured 8.9 (Afanas'ev and Stesmans, 2000), and MgO's barriers on GaN are 2.3 eV for holes and 0.1 for electrons, against a measured 1.2 and 2.8 (Supardan and colleagues, 2019)."], "caution": "Some of these results are doubtful; see the notes after them.", "percent_of_stacks_with_a_gap": 100.0, "channel_gap_ev": 3.137, "values": {"electron_barrier_ev": 0.463, "hole_barrier_ev": 2.079, "insulator_gap_ev": 5.679, "density_g_cm3": 6.855, "optical_permittivity": 3.909}, "standard_errors_of_sampling": {"electron_barrier_ev": 0.07, "hole_barrier_ev": 0.079, "insulator_gap_ev": 0.109, "density_g_cm3": 0.17, "optical_permittivity": 0.118}, "definitions": "The barrier for holes is the channel's valence edge less the insulator's, and that for electrons is the insulator's conduction edge less the channel's. By our own rule, the glass's valence edge passes over one filled level for every 20 anions, which in oxides usually puts it 0.2 to 0.7 eV under the highest, and with nitrogen can put it further. Its conduction edge passes over up to as many empty levels that are spread over fewer than ten atoms.", "notes_on_the_results": {"known_limit": "Against 12 measured cases on GaN and SiC, ten of this method's conduction edges were within about 0.8 eV, as often high as low. MgO's was about 3 eV too low, and that of an oxide of Al and Ti 1.5 eV too high. So a change in the barrier for electrons between insulators was no better than predicting none. "}, "run_times": ["r²SCAN and HSE06 on the channel's crystal in our DFT code (8 atoms): 8 s on 16 vCPUs (Intel Xeon).", "melt, quench and vibrations of the glass with PET-MAD, 6 runs (98 atoms): 900 to 1,981 s each on 4 vCPUs (AMD EPYC, Intel Xeon).", "r²SCAN relaxation of the glass in our DFT code, 6 runs (98 atoms): 135 to 507 s each on 16 vCPUs (AMD EPYC, Intel Xeon).", "levels of the glass in our DFT code, once with HSE06 and twice with dielectric-dependent PBE0, 6 runs (98 atoms): 205 to 414 s each on 16 vCPUs (AMD EPYC).", "melt and quench of the insulator on the channel with PET-MAD, 10 runs (271 atoms): 639 to 1,954 s each on 16 vCPUs (AMD EPYC, Intel Xeon).", "r²SCAN relaxation of the stack in our DFT code, 10 runs (367 atoms): 179 to 504 s each on 16 vCPUs (AMD EPYC, Intel Xeon)."]}